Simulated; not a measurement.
{"formula": "CsMnThS3", "space_group": "Cmcm", "property": "magnetic ground state among collinear orders", "method": {"name": "r²SCAN+rVV10", "program": "dft", "known_error": "On metals of V to Ni other than oxides and halides in our tests, it told rightly whether a magnet has a net moment or is an antiferromagnet in 82 of 96, made strong magnets' net moments 14% too large on average, and gave moments to 13 of 22 that have no magnetic order. Its competing phases and elements may have used any of our builds. Put on one zero, their energies agreed within 0.13 meV per atom in nine of ten, but about one magnetic run in fifty ended in another state."}, "notes": ["The moments are spins alone, and a site's is that within a sphere whose radius is about 0.4 of its atom's shortest bond.", "A label such as S1 counts that element's sites, in the structure's order.", "The values with spin–orbit coupling rest on a further run, with no atom moved and the spins started along c. All the others leave it out.", "Without a U, r²SCAN+rVV10 can turn an insulating sulfide or selenide with moments into a metal, as r²SCAN did GaV₄S₈ in our tests, though most such metals had no gap in HSE06 either.", "r²SCAN+rVV10 can give a metal moments that are too large, or that the real one lacks, and can choose the wrong order."], "caution": "Some of these results are doubtful; see the notes after them.", "structure": {"cell": {"a": 4.144, "b": 15.117, "c": 10.743}, "sites": [["Cs", "4c", 0, 0.2636, 0.25], ["Mn", "4c", 0, 0.5353, 0.25], ["Th", "4a", 0, 0, 0], ["S", "4c", 0, 0.9504, 0.25], ["S", "8f", 0, 0.3813, 0.562]], "relaxed_in": "r²SCAN+rVV10", "starting_structure": "a calculated one from the Open Quantum Materials Database"}, "values": {"magnetic_order": "ferromagnetic", "kind_of_order_is_decided_in_this_method": false, "net_moment_μB_per_formula_unit": 4.0, "magnetisation_T": 0.28, "site_moments_μB": {"Mn": 3.7, "Th": -0.07, "S1": 0.04}, "spin_polarisation_at_fermi_level_percent": -100, "whole_band_gap_of_the_insulating_spin_eV": 2.05, "with_spin_orbit": {"sizes_of_spin_moments_μB": {"Mn": 3.7}, "net_spin_moment_μB_per_formula_unit": 4.0}, "without_it_on_the_same_k_points": {"sizes_of_spin_moments_μB": {"Mn": 3.7}, "net_spin_moment_μB_per_formula_unit": 4.0}, "list_of_orders": [{"order": "parallel spins", "energy_meV_per_magnetic_atom": 0}, {"order": "spins opposed in none of the Mn–Mn pairs at 4.14 Å, none at 5.48 Å and all at 7.84 Å", "energy_meV_per_magnetic_atom": 0.7}, {"order": "spins opposed in none of the Mn–Mn pairs at 4.14 Å, half at 5.48 Å and half at 7.84 Å", "energy_meV_per_magnetic_atom": 47}, {"order": "spins opposed in none of the Mn–Mn pairs at 4.14 Å, half at 5.48 Å and all at 7.84 Å", "energy_meV_per_magnetic_atom": 47}, {"order": "spins opposed in all of the Mn–Mn pairs at 4.14 Å, all at 5.48 Å and half at 7.84 Å", "energy_meV_per_magnetic_atom": 118}]}, "ground_state": {"method": "r²SCAN+rVV10", "program": "dft", "energy_above_hull_meV_per_atom": 48}, "notes_on_the_results": {"notes": ["By their coarse meshes of k-points, the list's energies can be several meV off.", "The polarisation is averaged over about 0.1 eV, and is negative since it favours the minority spin.", "The magnetic order is undecided, since the lowest states are too close to rank with confidence. One of them has opposed spins and no net moment, and the values are for another.", "This is the lowest state found from ten collinear starts. The list's distances and energies, per Mn, are from rougher runs with fewer k-points, on the structure relaxed from parallel spins. With the full k-points, and relaxed only where that promised a gain, the best other state lies 0.2 meV per Mn higher. The list leaves out further states, from +47 up.", "It is a half-metal, with its gap in the majority spin."]}}